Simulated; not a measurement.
{"formula": "K2IF5", "space_group": "P-1", "property": "effective masses", "method": {"name": "r²SCAN without spin–orbit coupling or phonons, as the bare bands' conductivity masses, averaged over each edge's carriers at 300 K", "program": "The DFT code and BoltzTraP2 26.3.1"}, "notes": ["A carrier's mass is the harmonic mean over directions.", "The distance to the next band is the least at one k-point, among the states within 0.1 eV of the edge.", "Values are capped at 50 mₑ. A heavier mass is only rough, and the interpolation's noise can make it far too light.", "Coordinates of k are in the reciprocal axes of the conventional cell.", "The remaining notes are on the crystal's structure and ground state.", "The gap of a halide in r²SCAN is typically 25 to 35% too narrow, by our tests."], "caution": "Some of these results are doubtful; see the notes after them.", "structure": {"cell": {"a": 3.848, "b": 6.591, "c": 6.614, "alpha": 108.03, "beta": 92.15, "gamma": 100.76}, "sites": [["K", "2i", 0.4502, 0.3275, 0.6448], ["I", "1a", 0, 0, 0], ["F", "1g", 0, 0.5, 0.5], ["F", "2i", 0.1978, 0.9795, 0.2836], ["F", "2i", 0.3206, 0.2945, 0.0399]], "relaxed_in": "r²SCAN", "starting_structure": "a calculated one from the Alexandria database"}, "values": {"electron_mass_mₑ": 3.9, "electron_masses_by_direction_mₑ": {"at 9° from [110]": 2.5, "at 19° from [101]": 4.9, "at 11° from [1−1−1]": 6.2}, "electron_density_of_states_mass_mₑ": 5.6, "effective_density_of_conduction_states_at_300_K_per_cm3": 3.3e+20, "conduction_bottom_at": "near k = (0.34, 0.14, 0.3)", "distance_to_the_next_conduction_band_eV": 0.47, "hole_mass_mₑ": 6.4, "hole_masses_by_direction_mₑ": {"at 17° from a": 3.9, "at 2° from [111]": 5.0, "at 7° from [01−1]": "over 50"}, "hole_density_of_states_mass_mₑ": 7.8, "effective_density_of_valence_states_at_300_K_per_cm3": 5.5e+20, "valence_top_at": "Γ", "distance_to_the_next_valence_band_eV": 0.42}, "ground_state": {"method": "r²SCAN", "program": "dft", "energy_above_hull_meV_per_atom": 37, "magnetic_order": "none"}, "notes_on_the_results": {"notes": ["Holes, whose edge lies at Γ: 3.89 mₑ at 17° from a, 4.95 at 2° from [111] and 110 at 7° from [01−1], with a harmonic mean of 6.40. Their density-of-states mass, with all bands and valleys, is 7.79 mₑ. At the edge's own wavevector, the next band lies 0.58 eV lower. Among the states within 0.1 eV of the edge, that vertical distance falls to about 0.42 eV.", "The remaining notes are on the crystal's structure and ground state.", "The crystal's relaxation began in space group P1 with 8 atoms in the primitive cell, and ended within 0.03 Å of the higher symmetry of space group P-1."], "on_the_method": {"known_error": "We have no test on bands as narrow as its electrons' and holes', whose masses depend strongly on the functional, and whose real carriers often hop as small polarons."}}, "run_times": {"this_property": ["r²SCAN single point with band energies, 4 runs (8 atoms, 60 k-points): from 6 s (bands at 196 k-points) to 16 s (bands at 305 k-points) on 16 vCPUs, summing to 50 s.", "r²SCAN single point with band energies (8 atoms, 60 k-points, bands at 1 k-point): 7 s on 4 vCPUs (Intel Xeon).", "BoltzTraP2, band interpolation and Boltzmann transport (8 atoms, 3 bands, 461 irreducible k-points): 3 s on 4 vCPUs (AMD EPYC).", "Together these used 14 vCPU-minutes."]}}